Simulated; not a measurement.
{"formula": "MgPaUO6", "space_group": "P-31c", "property": "orbital make-up of the electronic states", "method": {"name": "r²SCAN, with Löwdin's projections of the states", "program": "our DFT code", "known_error": "In our tests on 61 crystals, our DFT code and VASP agreed within 0.05 eV on a centre and 1 point on a share nine times in ten, but another choice of orbitals often changes a share by 10 to 60% of itself, and typically moves a centre by 0.1 eV, or by 0.3 for an early metal's d and 0.7 for a metal's p."}, "notes": ["Our DFT code projects the states on free atoms' orbitals, made orthogonal by Löwdin's method, and our own script averages over energy, so counts and shares are approximate.", "A shell's centre is the mean energy of the middle 80% of its filled states, over all its element's atoms, and its marks are the means around their 10% and 90% points. Its count includes its share of the bonds, so a formally empty shell has one too.", "What a shell has below the lowest energy that is counted, as in the 2s bands of N, O and F, is left out, so its count can be short.", "Energies are from the valence-band top, and states are counted down to −12 eV. A shell may have gaps between its marks, so its centre is a mean and needn't be a level. Weight in a distant band can pull a mark far out, and the centre too.", "In reality the 5f states of Pa and U are much changed by spin–orbit coupling and by correlation, which are left out, so their figures are only a rough guide.", "The shares of the highest filled and the lowest empty state are means over any states that are degenerate with them. Those within 0.3 eV can differ, since a flatter band nearby can outweigh that state.", "The rest of the states lies in shells that aren't named, such as most elements' outer s, or in no orbital, as between the atoms. Most metals' empty p shells aren't projected on, so their neighbours' counts and shares take in part of that weight.", "The d shells of Pa and U are wide enough to take in part of the neighbours' states, so their weight in the filled states can be too high.", "The remaining notes are on the crystal's structure and ground state.", "Few compounds of Pa have been made, so a missing competing phase is likelier than usual.", "A partly filled 5f shell has several states in r²SCAN, and a calculation can end in one that is up to 0.1 eV per atom above the lowest, with another gap and another ranking of the magnetic orders.", "The ground state's moments on uranium are the spins alone, without the orbital moments that spin–orbit coupling brings. The real moments on uranium, and their order, may be quite different, or they may vanish.", "r²SCAN puts the filled 5f levels of uranium too high and the empty ones too low, so the real gap may be much wider than r²SCAN's, as it was by 1.5 to 2 eV in our tests of three dioxides.", "With spin–orbit coupling a gap in r²SCAN is usually too narrow, so it needn't be nearer the real one than the gap without.", "r²SCAN can choose the wrong magnetic order, or give one to a crystal that really has none."], "caution": "The crystal's structure or ground state is in some doubt; see the notes after the results.", "structure": {"cell": {"a": 5.405, "c": 9.636}, "sites": [["Mg", "2c", "1/3", "2/3", 0.25], ["Pa", "2b", 0, 0, 0], ["U", "2d", "2/3", "1/3", 0.25], ["O", "12i", 0.0054, 0.3359, 0.1315]], "relaxed_in": "r²SCAN", "starting_structure": "a calculated one from the Alexandria database"}, "values": {"filled_shells": {"Pa 6d": {"electrons_per_atom": 1.5, "centre_eV": -4.72, "lower_mark_eV": -5.8, "upper_mark_eV": -3.0}, "Pa 5f": {"electrons_per_atom": 1.4, "centre_eV": -3.48, "lower_mark_eV": -4.8, "upper_mark_eV": -2.4}, "U 6d": {"electrons_per_atom": 1.5, "centre_eV": -4.86, "lower_mark_eV": -5.8, "upper_mark_eV": -3.3}, "U 5f": {"electrons_per_atom": 2.6, "centre_eV": -2.09, "lower_mark_eV": -4.4, "upper_mark_eV": 0.0}, "O 2p": {"electrons_per_atom": 4.7, "centre_eV": -3.74, "lower_mark_eV": -5.4, "upper_mark_eV": -2.3}}, "shares_within_0.3_eV_of_the_valence_band_top_percent": {"U 5f": 98, "O 2p": 1}, "shares_within_0.3_eV_of_the_conduction_band_bottom_percent": {"Pa 5f": 70, "U 5f": 26, "O 2p": 2, "Pa 6d": 1, "the rest": 1}, "shares_of_the_highest_filled_state_percent": {"U 5f": 98, "O 2p": 1}, "shares_of_the_lowest_empty_state_percent": {"Pa 5f": 85, "U 5f": 13, "U 6d": 1}, "other_spins_edge_below_the_valence_band_top_eV": 1.53, "other_spins_edge_above_the_conduction_band_bottom_eV": 0.01, "top_and_bottom_have_opposite_spins": false}, "ground_state": {"method": "r²SCAN", "program": "our DFT code", "energy_above_hull_meV_per_atom": 38, "magnetic_order": "ferromagnetic", "kind_of_order_is_decided_in_this_method": false}, "notes_on_the_results": {"notes": ["The remaining notes are on the crystal's structure and ground state.", "The magnetic order is undecided, since the lowest states are too close to rank with confidence."]}, "run_times": {"this_property": ["Our DFT code, r²SCAN single point with density of states (18 atoms, 108 k-points, 864-point k-mesh for the density of states, spin-polarised): 34 s on 16 vCPUs (Intel Xeon)."]}}